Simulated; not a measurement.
{"formula": "ScHf4In", "space_group": "Cmmm", "property": "Bader charges", "method": {"name": "r²SCAN, with Bader's analysis of the density", "program": "our DFT code", "known_error": "In our tests on over 100 crystals, our DFT code's and VASP's mean charges of an element differed by 0.01 e in the median, and by about 0.3 e at most, in perchlorates, where our DFT code's match a calculation with all the electrons."}, "notes": ["Sites are numbered by element in the order of the structure's list, and are given only where an element's atoms differ by 0.05 e or more.", "A Bader charge is not an oxidation state: in a salt it's usually smaller, and in an alloy it also counts how the atoms share the space.", "Our own script averages the atoms' charges, and gives any maximum of the density on a bond between two like atoms of a non-metal or metalloid to those atoms.", "Electrons between the atoms, as in an electride, count as an atom's unless the density has a maximum there.", "The values leave out spin–orbit coupling."], "caution": "The crystal's structure or ground state is in some doubt; see the notes after the results.", "structure": {"cell": {"a": 4.409, "b": 14.132, "c": 4.326}, "sites": [["Sc", "2a", 0, 0, 0], ["Hf", "4i", 0, 0.3279, 0], ["Hf", "4j", 0, 0.1757, 0.5], ["In", "2c", 0.5, 0, 0.5]], "relaxed_in": "r²SCAN", "starting_structure": "a calculated one from the Alexandria database"}, "values": {"mean_charges_e": {"Sc": 1.33, "Hf": 0.15, "In": -1.7}, "charges_of_unlike_sites_e": {"Hf1": 0.24, "Hf2": 0.07}, "mean_basin_volumes_Å3": {"Sc": 13.2, "Hf": 22.0, "In": 32.6}, "electrons_outside_the_atoms_per_formula_unit": 0.25}, "ground_state": {"method": "r²SCAN", "program": "our DFT code", "energy_above_hull_meV_per_atom": 35, "magnetic_order": "ferromagnetic", "kind_of_order_is_decided_in_this_method": false}, "notes_on_the_results": {"notes": ["The density has maxima away from the nuclei, whose 0.25 electrons per formula unit belong to no atom.", "The remaining notes are on the crystal's structure and ground state.", "The magnetic order is undecided, since the lowest states are too close to rank with confidence. DFT often gives a metal weak moments that the real one lacks, so this one's may not be real."]}, "run_times": {"this_property": ["Our DFT code, r²SCAN single point with Bader charges (6 atoms, 672 k-points, spin-polarised): 2.3 min on 4 vCPUs (AMD EPYC)."]}}